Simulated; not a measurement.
{"formula": "La5Ir2Ge5", "space_group": "C2/m", "property": "optical response and colour of a metal", "method": {"name": "r²SCAN", "program": "dft", "known_error": "In our tests on 21 metals, its reflectance near 633 nm missed the measured one by 4 percentage points in the median, but by 19 to 28 in copper, TiN and AuAl₂, and in an earlier test by 38 in VN."}, "notes": ["The spectrum is that of independent particles, without local fields or spin–orbit coupling. The free electrons' damping isn't calculated, but taken as 0.1 eV. The transitions between bands are smeared by 0.1 eV, and their lifetimes, which would smooth peaks and dips, are left out.", "A reflectance is a flat surface's at normal incidence, and the colour is that of its mirror reflection in daylight. They and ε are means over polarisations. The film is free-standing and has that mean ε, and the sunlight is AM1.5G. The sphere is far smaller than the wavelength, and a value for a range is a mean over photon energy. The dip is the lowest clear local minimum from 390 to 750 nm, and its place is only rough.", "r²SCAN misplaces the f levels of La, so the transitions from or to them are unreliable.", "The lowest plasmon is taken as the first energy at which ε₁ rises through zero with an ε₂ under 2, or under 5 if that zero is sharp. The strongest peak of energy loss can lie far higher. Over 8 eV ε₁ often grazes zero, so the plasmon can be many eV wide, and another zero could have counted. Its energy hasn't been tested against measurement."], "structure": {"cell": {"a": 15.628, "b": 4.296, "c": 11.43, "beta": 128.38}, "sites": [["La", "2a", 0, 0, 0], ["La", "4i", 0.3009, 0, 0.4119], ["La", "4i", 0.3778, 0, 0.1863], ["Ir", "4i", 0.3843, 0, 0.7294], ["Ge", "2c", 0, 0, 0.5], ["Ge", "4i", 0.0557, 0, 0.3157], ["Ge", "4i", 0.3015, 0, 0.859]], "relaxed_in": "r²SCAN", "starting_structure": "a calculated one from the Alexandria database"}, "values": {"unscreened_plasma_energy_of_free_electrons_eV": 2.37, "least_unscreened_plasma_energy_over_polarisations_eV": 1.81, "polarisation_of_plasmon_and_onset": "in the direction in which the crystal conducts best", "lowest_plasmon_eV": 13.72, "interband_onset_eV": null, "reflectance_percent": {"450 nm": 45, "550 nm": 43, "633 nm": 45, "650 nm": 46}, "permittivity_at_633_nm": {"ε1": 2.3, "ε2": 14}, "dip_in_reflectance": {"wavelength_nm": 550, "reflectance_percent": 43}, "interband_ε2": {"0.5 eV": 59, "0.75 eV": 43, "1 eV": 40, "1.25 eV": 26, "1.5 eV": 17, "2 eV": 14, "3 eV": 14, "5 eV": 8.6}, "colour_CIELAB": {"L*": 72, "a*": 2, "b*": -2, "C*": 3}, "sunlight_absorbed_by_an_opaque_piece_percent": 47, "daylight_through_a_10_nm_film_percent": 32, "width_of_hyperbolic_range_eV": 0.0, "absorption_of_a_small_sphere_in_water_um2_per_um3": {"400 to 700 nm": 16, "700 to 1350 nm": 6.8}, "mean_interband_ε2_from_800_to_2500_nm": 36}, "ground_state": {"method": "r²SCAN", "program": "dft", "energy_above_hull_meV_per_atom": 84, "magnetic_order": "none"}, "notes_on_the_results": {"notes": ["The free electrons' plasma energy is 2.37 eV (2.9 along b, 2.3 at 57° from c and 1.8 at 19° from a). The plasmon is given for light polarised in the direction in which the crystal conducts best. That polarisation's ε₁ first rises through zero at 0.84 eV, but with an ε₂ of 41 that is too damped to count as a plasmon. The lowest zero that is sharp, or has little loss, is the plasmon at 13.72 eV.", "For light polarised in the direction in which the crystal conducts best, the ε₂ of the transitions between bands is already over 1 at 0.3 eV, the lowest energy that is looked at, so no onset is given. A clear window, in which it stays under 1 just above the plasmon, is looked for only where the plasmon lies under 5 eV.", "At 633 nm, by axis, ε is −0.49 + 11i at 60° from a, 2.5 + 18i at 21° from c and 4.8 + 13i along b. Depending on the polarisation, the reflectance runs from 42 to 50%, a contrast of 8 points.", "The absorption of a small sphere of it in water has no strong, clear peak between 0.5 and 5 eV, but rises to 56 μm² per μm³ by 5 eV. The sphere's plasmon needs ε₁ near −3.5 and a small ε₂.", "From 2.96 eV to 5.03 eV, ε₁ is negative for one polarisation and positive for another, and that is the widest of several such stretches. But to count as hyperbolic it has to be larger in size than ε₂ in both, and no such range is 0.05 eV wide. Within that stretch it comes nearest at 4.44 eV, where ε is −2.5 + 8.8i at 12° from c and 1.9 + 8.4i at 51° from a."]}, "run_times": {"this_property": ["r²SCAN single point with independent-particle optics (12 atoms, 225 k-points, 235 bands, k·p interpolation between the k-points): 2.6 min on 16 vCPUs (Intel Xeon)."]}}